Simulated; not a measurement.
{"formula": "Bi2AlS4I", "space_group": "C2/m", "property": "orbital make-up of the electronic states", "method": {"name": "r²SCAN+rVV10, with Löwdin's projections of the states", "program": "our DFT code", "known_error": "In our tests on 61 crystals, our DFT code and VASP agreed within 0.05 eV on a centre and 1 point on a share nine times in ten, but another choice of orbitals often changes a share by 10 to 60% of itself, and typically moves a centre by 0.1 eV, or by 0.3 for an early metal's d and 0.7 for a metal's p."}, "notes": ["Our DFT code projects the states on free atoms' orbitals, made orthogonal by Löwdin's method, and our own script averages over energy, so counts and shares are approximate.", "A shell's centre is the mean energy of the middle 80% of its filled states, over all its element's atoms, and its marks are the means around their 10% and 90% points. Its count includes its share of the bonds, so a formally empty shell has one too.", "Energies are from the valence-band top, and states are counted down to −17 eV. A shell may have gaps between its marks, so its centre is a mean and needn't be a level. Weight in a distant band can pull a mark far out, and the centre too.", "The shares of the highest filled and the lowest empty state are means over any states that are degenerate with them. Those within 0.3 eV can differ, since a flatter band nearby can outweigh that state.", "The rest of the states lies in shells that aren't named, such as most elements' outer s, or in no orbital, as between the atoms.", "These states are calculated without spin–orbit coupling, which would split Bi 6p and I 5p.", "The remaining notes are on the crystal's structure and ground state.", "Without spin–orbit coupling, the gap in r²SCAN+rVV10 of a compound of Pb, Bi or Po can be far wider than the real one, as it is in PbTe and Bi₂Te₃.", "With spin–orbit coupling a gap in r²SCAN+rVV10 is usually too narrow, so it needn't be nearer the real one than the gap without."], "structure": {"cell": {"a": 12.049, "b": 3.821, "c": 9.902, "beta": 116.26}, "sites": [["Bi", "4i", 0.2098, 0, 0.7747], ["Al", "2a", 0, 0, 0], ["S", "4i", 0.1489, 0, 0.2555], ["S", "4i", 0.3904, 0, 0.056], ["I", "2d", 0, 0.5, 0.5]], "relaxed_in": "r²SCAN+rVV10", "starting_structure": "a calculated one, made by putting other elements into a structure from the Materials Project or the Crystallography Open Database and relaxing it with the learned potential PET-OMat"}, "values": {"filled_shells": {"Bi 6s": {"electrons_per_atom": 1.9, "centre_eV": -10.13, "lower_mark_eV": -13.9, "upper_mark_eV": -3.7}, "Bi 6p": {"electrons_per_atom": 2.2, "centre_eV": null, "lower_mark_eV": null, "upper_mark_eV": -1.8}, "Al 3p": {"electrons_per_atom": 1.7, "centre_eV": null, "lower_mark_eV": null, "upper_mark_eV": -2.1}, "S 3p": {"electrons_per_atom": 4.6, "centre_eV": -2.64, "lower_mark_eV": null, "upper_mark_eV": -0.9}, "I 5p": {"electrons_per_atom": 5.4, "centre_eV": -1.42, "lower_mark_eV": -3.7, "upper_mark_eV": -0.4}}, "shares_within_0.3_eV_of_the_valence_band_top_percent": {"I 5p": 68, "S 3p": 25, "Bi 6s": 3, "Bi 6p": 2, "the rest": 1}, "shares_within_0.3_eV_of_the_conduction_band_bottom_percent": {"Bi 6p": 54, "S 3p": 19, "Al 3p": 4, "I 5p": 2, "Bi 6s": 1, "the rest": 21}, "shares_of_the_highest_filled_state_percent": {"I 5p": 90, "S 3p": 8, "Bi 6p": 1, "the rest": 1}, "shares_of_the_lowest_empty_state_percent": {"Bi 6p": 57, "S 3p": 17, "Al 3p": 5, "I 5p": 1, "the rest": 19}}, "ground_state": {"method": "r²SCAN+rVV10", "program": "our DFT code", "energy_above_hull_meV_per_atom": 38, "magnetic_order": "none"}, "notes_on_the_results": {"notes": ["Part of Bi 6p lies far down, among the s bands, which pull its lower mark down to −11.7 eV, and can pull its centre too, which comes out at −4.21 eV, so neither is given as a value.", "Part of Al 3p lies far down, among the s bands, which pull its lower mark down to −13.8 eV, and can pull its centre too, which comes out at −7.32 eV, so neither is given as a value.", "Part of S 3p lies far down, among the s bands, which pull its lower mark down to −5.4 eV, so that isn't given as a value."]}, "run_times": {"this_property": ["Our DFT code, r²SCAN+rVV10 single point with density of states (8 atoms, 7×7×7 k-mesh, 16×16×16 k-mesh for the density of states): 60 s on 16 vCPUs (Intel Xeon)."]}}